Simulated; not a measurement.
{"formula": "Mn2Ta2O7", "space_group": "C2/m", "property": "refractive index and optical absorption", "method": {"name": "r²SCAN+U by independent particles, moved to HSE06's gap, without excitons, local fields, phonons or spin–orbit coupling", "program": "dft", "known_error": "We have no test on magnets, and in our tests on 54 other crystals with direct gaps over 1.2 eV, it missed the refractive index measured below the gap by 3% on average."}, "notes": ["In a magnet one shift for all transitions is crude, and those within an ion's own shell, which colour many such crystals, are missing.", "The onsets share the error of HSE06's gap. In our tests on 44 magnetic insulators of 3d metals, HSE06 missed the measured gap, mostly an edge of absorption, by 0.7 eV on average, and was usually too wide.", "The remaining notes are on the crystal's structure and ground state.", "In our tests on oxides of divalent Mn or Ni, the gap in r²SCAN with a U was mostly too narrow, by up to 1.8 eV.", "r²SCAN+U can choose the wrong magnetic order, or give one to a crystal that really has none."], "caution": "The crystal's structure or ground state is in some doubt; see the notes after the results.", "values": {"refractive_index_at_long_wavelengths": 1.92, "electronic_permittivity": 3.7, "refractive_index_at_589_nm": 1.96, "refractive_index_at_589_nm_by_polarisation": {"at 3° from a": 1.93, "nearly perpendicular to the ab plane": 1.97, "along b": 2.0}, "birefringence_at_long_wavelengths": 0.061, "birefringence_at_589_nm": 0.069, "abbe_number": 30, "onset_of_direct_absorption_at_1_per_μm_eV": 4.32, "onset_above_band_gap_eV": 0.13, "onset_of_direct_absorption_at_10_per_μm_eV": 4.41, "direct_absorption_at_589_nm_per_μm": 0, "efficiency_of_an_ideal_solar_cell_0.5_μm_thick_by_direct_absorption_percent": 0.0}, "structure": {"cell": {"a": 6.615, "b": 9.021, "c": 5.372, "beta": 100.66}, "sites": [["Mn", "4g", 0, 0.3095, 0], ["Ta", "4i", 0.256, 0, 0.391], ["O", "2c", 0, 0, 0.5], ["O", "4i", 0.4368, 0, 0.7174], ["O", "8j", 0.2263, 0.1715, 0.2019]], "relaxed_in": "r²SCAN+U (U = 1.7 eV on Mn)", "starting_structure": "a calculated one from the Alexandria database"}, "ground_state": {"method": "r²SCAN+U", "program": "dft", "energy_above_hull_meV_per_atom": 65, "magnetic_order": "antiferromagnetic"}, "notes_on_the_results": {"notes": ["Every transition is moved up by 0.97 eV, which makes the least direct gap 4.29 eV, as in HSE06. The band gap in HSE06 is 4.19 eV, and without phonons nothing is absorbed between the two.", "The transition across r²SCAN+U's least direct gap is weak: its Kane energy 2|p|²/m is 0.05 eV, as a mean over polarisations. The first transition at that point whose mean Kane energy is 1 eV or more lies 2.52 eV higher.", "Some polarisation reaches 1 per μm at 4.29 eV, and at 4.46 eV all of them do, a spread of 0.17 eV. The first polarisation lies along b and the last nearly perpendicular to the bc plane, 90° apart.", "Up to 11 eV, the mean ε₂, smoothed, has peaks of 1.7 at 4.7 eV and 4.6 at 9.9 eV.", "The remaining notes are on the crystal's structure and ground state.", "Learned potentials relaxed some other structures of this formula and put them higher, and DFT didn't calculate them, so one may still be lower."]}, "run_times": {"this_property": ["HSE06 single point with band energies (22 atoms, 18 k-points, bands at 6 k-points, spin-polarised): 54 s on 16 vCPUs (AMD EPYC).", "r²SCAN+U single point with independent-particle optics, 2 runs (22 atoms, 144 k-points, spin-polarised): 41 s (1 k-point for the optics, 75 empty bands) and 23 min (107 empty bands) on 16 vCPUs (AMD EPYC).", "Together these used 6.6 vCPU-hours."]}}